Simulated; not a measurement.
{"formula": "Mn2SiO4", "space_group": "P2_12_12_1", "property": "sound speeds, the Debye temperature, and rough estimates of the thermal conductivity", "method": {"name": "Christoffel's equation for sound, starting from the crystal as relaxed in RPBE", "program": "dft", "run_in": "RPBE", "by_quantity": ["Debye temperature, longitudinal speed of sound, transverse speed of sound: RPBE, from the elastic constants"], "in_general": "The elastic constants, from strained cells in the ground state's own method, give the speeds and the Debye temperature. Cahill's model gives the conductivity of a glass, and Slack's formula a rough one for the crystal, with no scattering calculated and the anharmonicity guessed from Poisson's ratio. In our test on 51 measured crystals, with r²SCAN's elastic constants, Slack's was typically off by a factor of 2.6, either way. The ground state's own program gives the stresses. Our own scripts fit the elastic constants to them, and apply the published formulas."}, "values": {"longitudinal_sound_speed_of_a_polycrystal_in_km/s": 4.81, "shear_sound_speed_of_a_polycrystal_in_km/s": 2.77, "Debye_mean_of_the_sound_speeds_in_km/s": 3.01, "highest_sound_speed_in_any_direction_in_km/s": 6.68, "lowest_sound_speed_in_any_direction_in_km/s": 2.36, "acoustic_impedance_of_a_polycrystal_in_MRayl": 18.1, "Debye_temperature_from_the_elastic_constants_in_K": 383, "least_lattice_thermal_conductivity_at_300_K_by_Cahill's_model_in_W/(m_K)": 0.95, "lattice_thermal_conductivity_at_300_K_by_Slack's_formula_in_W/(m_K)": 1.9}, "structure": {"cell": {"a": 5.042, "b": 6.264, "c": 11.289}, "sites": [["Mn", "4a", 0.0211, 0.1818, 0.2169], ["Mn", "4a", 0.024, 0.556, 0.9525], ["Si", "4a", 0.052, 0.5536, 0.6485], ["O", "4a", 0.1611, 0.3547, 0.5639], ["O", "4a", 0.1702, 0.7791, 0.5914], ["O", "4a", 0.2154, 0.5437, 0.7793], ["O", "4a", 0.2294, 0.9548, 0.332]], "relaxed_in": "RPBE", "starting_structure": "a measured one from the Crystallography Open Database"}, "notes_on_the_results": {"notes": ["Sound, from the elastic constants by the DFT code's RPBE: in a polycrystal 4.81 km/s lengthwise and 2.77 in shear, from a bulk modulus of 48.6 GPa, a shear modulus of 28.8 GPa and a density of 3.76 g/cm³. Its acoustic impedance is 18.1 MRayl.", "The three waves' speeds in km/s are 5.54, 2.91 and 2.67 along a; 6.68, 2.91 and 2.36 along b; 3.70, 2.67 and 2.36 along c. Over all directions they range from 2.36 to 6.68.", "Debye temperature: 383 K, from a mean speed of 3.01 km/s, which is over the single crystal's directions and weights the slowest waves most.", "Cahill's model gives 0.95 W/(m K) at 300 K for the conductivity that its lattice would have as a glass, which is roughly the least that it could have.", "Slack's formula gives 1.9 W/(m K) at 300 K, for 28 atoms in the primitive cell and a Grüneisen parameter of 1.51, which is only guessed from Poisson's ratio, 0.25. No scattering of phonons was calculated."]}, "run_times": {"this_calculation": ["RPBE relaxation in a fixed cell for the elastic constants, 7 runs (28 atoms, 60 k-points, spin-polarised): from 64 s (2 steps) to 4.5 min (6 steps) on 16 vCPUs, summing to 20 min."]}}